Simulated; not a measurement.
{"property": "binding energies and charge levels of a defect pair", "host": "4H-SiC", "formula": "SiC", "space_group": "P6_3mc", "defect": "an interstitial C next to an interstitial H", "symbol": "C_i–H_i", "method": "The defects' values and the gaps are calculated by DFT, and not measured. The main ones are the hybrid HSE06's, with r²SCAN's beside them where those were obtained. The program is the DFT code, a plane-wave PAW code, at 420 eV, with one mean-value k-point in each supercell. In every functional the cell is held at r²SCAN's lattice, and the host's sites and the distances between them are r²SCAN's. At each charge r²SCAN relaxed many starts in the small cell (sites, bonds made or broken, spins and random moves), and the best of those in the main cell. HSE06 then relaxed the best few at the charges that might be stable, with further starts where a carrier might settle on one atom. In the main cell the lowest states' energies add r²SCAN's change from that k-point to a 2×2×2 mesh. Charged cells have Kumagai and Oba's correction (Phys. Rev. B 89, 195205), by our own code, with the static permittivity. Band edges are the perfect crystal's in the same functional, a hybrid's from a coarse mesh plus r²SCAN's change to a fine one, and they aren't shifted to the measured gap. As a check of the size, r²SCAN's lowest structures were relaxed again in the large cell. There is no spin–orbit coupling, dispersion term or vibrational energy. Each run's spin is collinear and fixed. Open shells with no net spin were tried only on dangling bonds in a covalent crystal, or where some moments had turned over by themselves. Holes on separate anions were mostly tried only with parallel spins, so their net spin is undecided.", "known_error": "Against 60 measured levels of pairs, most of them in Si and none a deep one in an oxide, this method's HSE06 missed by 0.09 eV on average and by at most 0.42, so close levels or spins may be in the wrong order, and 14 of the 60 came out metastable or at or beyond a band's edge. Against 18 measured binding energies HSE06 missed by 0.21 eV on average and by at most 0.74, nearly always binding too strongly. Other functionals' values weren't checked against measurements. Levels in wide-gap oxides and nitrides are probably less sure, since they move with the share of exact exchange. The large cell moved about 95% of r²SCAN's levels and bindings by 0.09 eV or less, though it tends to move a layered host's further. Searching 61 defects again, with three times the random moves, found a lower state in HSE06 for 5 of them, by 0.2 to 0.5 eV, and at 7 of 183 stable charges.", "definitions": "The two parts are nearest neighbours of their kinds of site, and an interstitial lies beside its partner or on an atom beside it. A binding energy is the separate parts' energy less the pair's, so it's positive where they attract. At a fixed charge the parts share it in the cheapest way that their counted states allow, which may leave a hole (h⁺) or an electron (e⁻) to the crystal. At a given Fermi level each has its own stable charge, and electrons come and go at that level. A neutral defect is the lowest of its neutral state and its charged ones with their carriers given to the crystal, at the band's edge or self-trapped. Each charge has the lowest sites, shape and spin that were found for it, so a level may join states on unlike sites. Levels are thermodynamic. Stable charges, structures and unlabelled values are HSE06's. A level at or just beyond an edge is of a localised state, and may lie inside the real gap, above all where HSE06's is too narrow. Another functional's values are for the same charges, from its own valence band, and may lie outside its own gap. They're left out where no such state was obtained in it, or its lowest isn't counted. A state isn't counted if a carrier has over 30% of its weight spread on the far half of the atoms, so shallow, hydrogen-like levels are missing, and such a donor or acceptor shows as charged across the gap. Nor is one in which the host breaks down at an extreme charge, by joining its anions with more holes than the parts bring or by further atoms leaving their sites, though most that have a milder charge's shape do count, as do most pairs with v_O at +2. Such states weren't searched in full. A state's energy is its cell's less the perfect cell's, with its electrons exchanged at the valence band's top and no reservoir for its atoms. Its nearest atoms are in Å from its middle. An atom's moment is the spin in its share of the cell, which can be a neighbour's dangling bond's. A small v is a vacancy.", "notes_with_values_in_HSE06_unless_they_name_another_method": ["Some of these results are doubtful; see the notes after them."], "band_gap_eV": {"HSE06": 3.14, "r2SCAN": 2.6}, "binding_energies": {"at_fixed_charge": [{"reaction": "C_i(0) + H_i(+1) → C_i–H_i(+1)", "binding_eV": {"HSE06": 2.64, "r2SCAN": 2.51, "r2SCAN_in_the_large_cell": 2.47}}, {"reaction": "C_i(+1) + H_i(-1) → C_i–H_i(0)", "binding_eV": {"HSE06": 3.26, "r2SCAN": 3.08, "r2SCAN_in_the_large_cell": 3.07}}, {"reaction": "C_i(0) + H_i(-1) → C_i–H_i(-1)", "binding_eV": {"HSE06": 2.17, "r2SCAN": 1.93, "r2SCAN_in_the_large_cell": 1.91}}], "by_fermi_level_in_HSE06": [{"fermi_level": "the valence band's top", "reaction": "C_i(+2) + H_i(+1) + 2 e⁻ → C_i–H_i(+1)", "binding_eV": {"HSE06": 0.09}}, {"fermi_level": "mid-gap", "reaction": "C_i(0) + H_i(+1) + e⁻ → C_i–H_i(0)", "binding_eV": {"HSE06": 2.86}}, {"fermi_level": "the conduction band's bottom", "reaction": "C_i(-2) + H_i(-1) → C_i–H_i(-1) + 2 e⁻", "binding_eV": {"HSE06": 1.2}}], "between_neutral_defects_in_HSE06": {"binding_eV": {"HSE06": 3.62}, "with_their_carriers_in_the_crystal": []}}, "stable_charges_in_HSE06": [1, 0, -1], "charge_transition_levels": [{"transition": "(+1/0)", "above_valence_band_eV": {"HSE06": 1.35, "r2SCAN": 0.96, "r2SCAN_in_the_large_cell": 0.96}, "below_conduction_band_in_HSE06_eV": 1.79}, {"transition": "(0/-1)", "above_valence_band_eV": {"HSE06": 2.66, "r2SCAN": 2.3, "r2SCAN_in_the_large_cell": 2.27}, "below_conduction_band_in_HSE06_eV": 0.48}], "parts_alone": {"C_i": {"stable_charges_in_HSE06": [2, 1, 0, -1, -2], "charge_transition_levels": [{"transition": "(+2/+1)", "above_valence_band_eV": {"HSE06": 0.99, "r2SCAN": 0.63, "r2SCAN_in_the_large_cell": 0.63}, "below_conduction_band_in_HSE06_eV": 2.15}, {"transition": "(+1/0)", "above_valence_band_eV": {"HSE06": 1.56, "r2SCAN": 1.15, "r2SCAN_in_the_large_cell": 1.11}, "below_conduction_band_in_HSE06_eV": 1.58}, {"transition": "(0/-1)", "above_valence_band_eV": {"HSE06": 2.54, "r2SCAN": 2.18, "r2SCAN_in_the_large_cell": 2.23}, "below_conduction_band_in_HSE06_eV": 0.6}, {"transition": "(-1/-2)", "above_valence_band_eV": {"HSE06": 2.78, "r2SCAN": 2.41, "r2SCAN_in_the_large_cell": 2.27}, "below_conduction_band_in_HSE06_eV": 0.36}]}, "H_i": {"stable_charges_in_HSE06": [1, -1], "charge_transition_levels": [{"transition": "(+1/-1)", "above_valence_band_eV": {"HSE06": 1.77, "r2SCAN": 1.34, "r2SCAN_in_the_large_cell": 1.34}, "below_conduction_band_in_HSE06_eV": 1.37}], "levels_of_metastable_charges_between": [{"transition": "(+1/0)", "above_valence_band_eV": {"HSE06": 2.34, "r2SCAN": 1.88, "r2SCAN_in_the_large_cell": 1.88}, "below_conduction_band_in_HSE06_eV": 0.8}, {"transition": "(0/-1)", "above_valence_band_eV": {"HSE06": 1.2, "r2SCAN": 0.81, "r2SCAN_in_the_large_cell": 0.8}, "below_conduction_band_in_HSE06_eV": 1.94}]}}, "states": [{"method": "HSE06, with r²SCAN's change to the finer mesh in its energy", "charge": 3, "stable_for_fermi_levels_eV": null, "net_spin_μB": 0, "structure": "One C lies between the sites, with 1 H at 1.08 Å, 2 C at 1.39 to 1.53 Å and 2 Si at 1.93 to 2.09 Å. One H lies between the sites, with 1 C at 1.08 Å. Those two atoms are 1.08 Å apart. Of the host's other atoms, these have drawn apart: Si–C from 1.89 to 2.69 Å.", "energy_eV": {"HSE06": -261.515}, "of_which_Kumagai_Oba_correction_eV": 1.633}, {"method": "HSE06, with r²SCAN's change to the finer mesh in its energy", "charge": 2, "stable_for_fermi_levels_eV": null, "net_spin_μB": 1, "structure": "One C lies between the sites, with 1 H at 1.08 Å, 2 C at 1.48 to 1.57 Å and 2 Si at 1.78 to 2.23 Å. One H lies between the sites, with 1 C at 1.08 Å. Those two atoms are 1.08 Å apart. Of the host's other atoms, these have drawn apart: Si–C from 1.89 to 2.64 Å. Its largest moments, in μB, are 0.27 on C and 0.22 on C.", "energy_eV": {"HSE06": -261.486}, "of_which_Kumagai_Oba_correction_eV": 0.774}, {"method": "HSE06, with r²SCAN's change to the finer mesh in its energy", "charge": 1, "stable_for_fermi_levels_eV": [0.0, 1.35], "net_spin_μB": 0, "structure": "One H lies between the sites, with 1 C at 1.09 Å. One C lies 0.79 Å from a 4-fold site of C, with 1 H at 1.09 Å, 1 C at 1.34 Å and 2 Si at 1.87 Å. Those two atoms are 1.09 Å apart. Of the host's other atoms, these have drawn apart: C–Si from 1.88 to 2.58 Å and C–Si from 1.88 to 2.57 Å.", "energy_eV": {"HSE06": -262.21}, "of_which_Kumagai_Oba_correction_eV": 0.238, "nearest_atoms": ["C -0.30 -0.18 0.42", "H 0.30 0.18 -0.42", "C -1.40 -0.81 -0.01", "Si 0.81 -1.50 1.11", "Si -0.90 1.46 1.10", "Si -1.11 -0.64 -1.83", "C 0.62 2.21 0.35", "C 2.23 -0.56 0.35", "Si 2.10 -0.58 -1.56", "Si 0.55 2.11 -1.56", "C 0.53 -1.46 -2.21", "C -1.00 1.20 -2.21", "Si 2.14 1.24 0.98"], "next_state_found": {"method": "HSE06, with r²SCAN's change to the finer mesh in its energy", "higher_by_eV": {"HSE06": 0.06}, "net_spin_μB": 0, "structure": "One H lies between the sites, with 1 C at 1.09 Å. One C lies 0.71 Å from a 4-fold site of C, with 1 H at 1.09 Å, 1 C at 1.34 Å and 2 Si at 1.84 to 1.87 Å. Those two atoms are 1.09 Å apart. Of the host's other atoms, these have drawn apart: Si–C from 1.88 to 2.60 Å and Si–C from 1.89 to 2.65 Å."}}, {"method": "HSE06, with r²SCAN's change to the finer mesh in its energy", "charge": 0, "stable_for_fermi_levels_eV": [1.35, 2.66], "net_spin_μB": 1, "structure": "One H lies between the sites, with 1 C at 1.09 Å. One C lies 0.78 Å from a 4-fold site of C, with 1 H at 1.09 Å, 1 C at 1.40 Å and 2 Si at 1.81 Å. Those two atoms are 1.09 Å apart. Of the host's other atoms, these have drawn apart: C–Si from 1.88 to 2.59 Å and C–Si from 1.88 to 2.59 Å. Its largest moments, in μB, are 0.58 on C.", "energy_eV": {"HSE06": -260.856}, "of_which_Kumagai_Oba_correction_eV": 0, "nearest_atoms": ["C -0.30 -0.18 0.42", "H 0.30 0.18 -0.42", "C -1.44 -0.83 -0.08", "Si -0.86 1.43 1.05", "Si 0.81 -1.46 1.05", "Si -1.11 -0.64 -1.82", "C 0.66 2.24 0.31", "C 2.27 -0.55 0.32", "Si 2.11 -0.57 -1.59", "Si 0.57 2.11 -1.59", "C -0.98 1.20 -2.25", "C 0.55 -1.45 -2.25", "Si 2.15 1.24 0.94"], "next_state_found": {"method": "HSE06, with r²SCAN's change to the finer mesh in its energy", "higher_by_eV": {"HSE06": 0.26}, "net_spin_μB": 1, "structure": "One H lies between the sites, with 1 C at 1.10 Å. One C lies 0.74 Å from a 4-fold site of C, with 1 H at 1.10 Å, 1 C at 1.40 Å and 2 Si at 1.79 to 1.80 Å. Those two atoms are 1.10 Å apart. Of the host's other atoms, these have drawn apart: Si–C from 1.89 to 2.59 Å and Si–C from 1.88 to 2.63 Å. Its largest moments, in μB, are 0.60 on C."}}, {"method": "HSE06, with r²SCAN's change to the finer mesh in its energy", "charge": -1, "stable_for_fermi_levels_eV": [2.66, 3.14], "net_spin_μB": 0, "structure": "One H lies between the sites, with 1 C at 1.09 Å. One C lies 0.91 Å from a 4-fold site of C, with 1 H at 1.09 Å, 1 C at 1.47 Å and 2 Si at 1.72 to 1.85 Å. Those two atoms are 1.09 Å apart. Of the host's other atoms, these have drawn apart: C–Si from 1.88 to 2.86 Å.", "energy_eV": {"HSE06": -258.197}, "of_which_Kumagai_Oba_correction_eV": 0.099, "nearest_atoms": ["C -0.27 -0.21 0.42", "H 0.27 0.21 -0.42", "C -1.69 -0.30 0.07", "Si 0.73 -1.47 1.04", "Si -1.14 1.35 0.92", "Si -1.29 -0.45 -1.69", "C 2.17 -0.48 0.31", "Si 1.96 -0.49 -1.58", "C 0.42 2.30 0.28", "Si 0.40 2.22 -1.60", "C 0.36 -1.34 -2.21", "Si 1.93 1.30 0.91", "C -1.14 1.34 -2.27"], "next_state_found": {"method": "HSE06, with r²SCAN's change to the finer mesh in its energy", "higher_by_eV": {"HSE06": 0.11}, "net_spin_μB": 0, "structure": "One H lies between the sites, with 1 C at 1.09 Å. One C lies 0.79 Å from a 4-fold site of C, with 1 H at 1.09 Å, 1 C at 1.43 Å and 2 Si at 1.78 to 1.79 Å. Those two atoms are 1.09 Å apart. Of the host's other atoms, these have drawn apart: Si–C from 1.88 to 2.63 Å and Si–C from 1.88 to 2.54 Å."}}], "search": {"charges_tried": [-3, -2, -1, 0, 1, 2, 3], "r2SCAN_relaxations_in_the_small_cell": 441, "r2SCAN_relaxations_in_the_main_cell": 57, "HSE06_relaxations": 21}, "host_crystal": {"lattice": "relaxed in r²SCAN", "primitive_cell_Å": ["3.0775 0.0000 0.0000", "-1.5388 2.6652 0.0000", "0.0000 0.0000 10.0765"], "atoms_Å": ["Si 0.0000 0.0000 10.0762", "Si 0.0000 0.0000 5.0380", "Si 0.0000 1.7768 2.5194", "Si 1.5388 0.8884 7.5577", "C 0.0000 0.0000 1.8885", "C 0.0000 0.0000 6.9268", "C 0.0000 1.7768 4.4143", "C 1.5388 0.8884 9.4526"], "static_permittivity_in_r2SCAN_xx_yy_zz": [9.7, 9.7, 10.4], "supercells": {"small": {"atoms": 96, "nearest_image_Å": 10.7}, "main": {"atoms": 160, "nearest_image_Å": 12.3, "matrix": [[0, 4, 0], [2, -1, -1], [-5, -2, 0]], "k_point": [0.188, 0.145, 0.25]}, "large": {"atoms": 320, "nearest_image_Å": 15.9}}}, "notes_on_the_results": {"notes_with_values_in_HSE06_unless_they_name_another_method": ["C_i(0) has another spin within 0.1 eV, so its spin is undecided."]}, "run_times": ["search of many r²SCAN relaxations, four at a time, in the small cell, 12 runs (97 to 98 atoms): 717 to 1,778 s each on 16 vCPUs (AMD EPYC).", "r²SCAN relaxation, in the main cell, 58 runs: 28 to 319 s each on 8 vCPUs (AMD EPYC, Intel Xeon).", "HSE06 band edges, in the primitive cell (8 atoms): 8 s on 32 vCPUs (AMD EPYC).", "r²SCAN band edges, in the primitive cell, 2 runs (8 atoms): 6 to 10 s each on 32 vCPUs (AMD EPYC).", "HSE06 relaxation, in the main cell, 22 runs: 5 to 11 s each on one H100.", "r²SCAN single point, in the main cell on 2×2×2 k-points, 31 runs: 24 to 185 s each on 16 vCPUs (AMD EPYC, Intel Xeon).", "r²SCAN single point, in the main cell, 12 runs: 22 to 66 s each on 8 vCPUs (AMD EPYC).", "r²SCAN relaxation, in the large cell: 31 s on 32 vCPUs (AMD EPYC).", "r²SCAN relaxation, in the large cell, 3 runs: 5 to 6 s each on one H100."]}